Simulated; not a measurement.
{"formula": "SiC", "space_group": "P6_3mc", "property": "lattice thermal conductivity", "of": {"temperature_K": 600}, "method": {"name": "the phonons' Boltzmann equation with three-phonon, four-phonon and isotope scattering, and wave-like tunnelling between branches, on forces from r²SCAN", "program": "The DFT code, phono3py 4.13 and FourPhonon 1.3, with our own scripts for the force constants", "known_error": "In our test of r²SCAN near 300 K on 44 crystals that are bonded in three dimensions, it lay typically 13% above single crystals' measured values and 50% above polycrystals', and one in ten was off by a factor of 2."}, "notes": ["The conductivity is a mean over directions, for the perfect lattice as it is at 0 K, whether or not that survives to this temperature.", "The force constants were fitted to the forces in 46 randomly displaced supercells, with Born charges found by perturbation theory with r²SCAN.", "The strongest bonds set the cubic forces' share, which says little of a loosely held atom.", "The carriers' medians are weighted by the heat that each mode carries, and that of the free path needn't be the product of the other two. These medians follow whichever modes still carry the heat, so more scattering can raise them.", "Branches are counted from the lowest at each wavevector.", "The phonons' mesh has 147 wavevectors, and a listed mode's share of the heat is that of all its equivalent wavevectors together. The modes nearest Γ also stand for the longer waves that the mesh misses, so their shares, and those of the lowest frequencies, depend on the mesh.", "Tunnelling between branches is in the conductivity, and is left out of the shares of the heat and of the medians.", "The grains' walls are taken to scatter every phonon.", "An element's sites are numbered in the order in which the structure lists them.", "Wavevectors q are in the reciprocal axes of the conventional cell.", "The remaining notes are on the crystal's structure and ground state.", "The gap in r²SCAN is typically 20 to 30% too narrow, by our tests."], "caution": "Some of these results are doubtful; see the notes after them.", "values": {"conductivity_W_per_m_K": 140, "conductivity_by_axis_W_per_m_K": null, "isotopically_pure_conductivity_W_per_m_K": 150, "conductivity_in_100_nm_grains_W_per_m_K": 61, "frequency_below_which_heat_is_carried_in_100_nm_grains_cm-1": {"50%": 291, "90%": 468}, "percent_of_heat_by_the_lowest_three_branches_in_100_nm_grains": 13, "lattice_thermal_diffusivity_mm2_per_s": 42, "isochoric_heat_capacity_MJ_per_m3_K": 3.33, "heat_carriers": {"median_free_path_nm": 160, "median_speed_km_per_s": 6.6, "median_lifetime_ps": 14, "percent_of_heat_capacity_that_carries_half_the_heat": 1.7}, "frequency_below_which_heat_is_carried_cm-1": {"50%": 220, "90%": 388}, "percent_of_heat_by_frequency_cm-1": {"0 to 50": 8, "50 to 100": 4, "100 to 150": 26, "150 to 200": 7, "200 to 250": 17, "250 to 300": 12, "300 to 350": 12, "350 to 400": 5, "400 to 450": 3, "450 to 500": 2, "over 500": 4}, "percent_of_heat_by_branch": {"1": 12, "2": 10, "3": 5, "4": 7, "5": 6, "6": 5, "7 to 96": 55}, "modes_that_carry_the_most_heat": [{"branch": 1, "at": "q = (1/7, 0, 1/3)", "equivalent_wavevectors": 12, "frequency_cm-1": 130, "speed_km_per_s": 6.9, "lifetime_ps": 52, "percent_of_heat": 6.3}, {"branch": 2, "at": "q = (1/7, 0, 1/3)", "equivalent_wavevectors": 12, "frequency_cm-1": 134, "speed_km_per_s": 6.5, "lifetime_ps": 55, "percent_of_heat": 5.7}, {"branch": 12, "at": "q = (1/7, 0, 1/3)", "equivalent_wavevectors": 12, "frequency_cm-1": 222, "speed_km_per_s": 11, "lifetime_ps": 14, "percent_of_heat": 4.3}, {"branch": 1, "at": "q = (1/7, 0, 0)", "equivalent_wavevectors": 6, "frequency_cm-1": 127, "speed_km_per_s": 6.9, "lifetime_ps": 52, "percent_of_heat": 3.3}, {"branch": 2, "at": "q = (1/7, 0, 0)", "equivalent_wavevectors": 6, "frequency_cm-1": 132, "speed_km_per_s": 6.4, "lifetime_ps": 56, "percent_of_heat": 3.0}, {"branch": 4, "at": "q = (0, 0, 1/3)", "equivalent_wavevectors": 2, "frequency_cm-1": 40, "speed_km_per_s": 7.2, "lifetime_ps": 410, "percent_of_heat": 3.0}, {"branch": 5, "at": "q = (0, 0, 1/3)", "equivalent_wavevectors": 2, "frequency_cm-1": 40, "speed_km_per_s": 7.2, "lifetime_ps": 410, "percent_of_heat": 3.0}, {"branch": 6, "at": "q = (0, 0, 1/3)", "equivalent_wavevectors": 2, "frequency_cm-1": 74, "speed_km_per_s": 13, "lifetime_ps": 100, "percent_of_heat": 2.4}], "heat_capacity_weighted_anharmonic_linewidth_percent_of_frequency": 0.37, "cubic_forces_at_classical_thermal_displacements_percent_of_harmonic": 14, "four_phonon_percent_of_heat_carrying_phonons_scattering": 3, "tunnelling_percent_of_conductivity": 3}, "structure": {"cell": {"a": 3.078, "c": 40.289}, "sites": [["Si", "2a", 0, 0, 0], ["Si", "2a", 0, 0, 0.125], ["Si", "2a", 0, 0, 0.2501], ["Si", "2b", "1/3", "2/3", 0.0625], ["Si", "2b", "1/3", "2/3", 0.3125], ["Si", "2b", "1/3", "2/3", 0.4376], ["Si", "2b", "1/3", "2/3", 0.6876], ["Si", "2b", "1/3", "2/3", 0.8751], ["C", "2a", 0, 0, 0.0469], ["C", "2a", 0, 0, 0.1719], ["C", "2a", 0, 0, 0.297], ["C", "2b", "1/3", "2/3", 0.1095], ["C", "2b", "1/3", "2/3", 0.3594], ["C", "2b", "1/3", "2/3", 0.4844], ["C", "2b", "1/3", "2/3", 0.7346], ["C", "2b", "1/3", "2/3", 0.9221]], "relaxed_in": "r²SCAN", "starting_structure": "a calculated one from the Materials Project"}, "ground_state": {"method": "r²SCAN", "program": "dft", "energy_above_hull_meV_per_atom": 0, "magnetic_order": "none"}, "notes_on_the_results": {"notes": ["The values by direction aren't settled, since the mesh of phonons is too coarse for them.", "The conductivity would be 3% higher without four-phonon scattering, and 3% lower in the relaxation-time approximation.", "Tunnelling isn't calculated again for the mean values without four-phonon scattering, with one isotope of each element and in grains, but is held at 3.8 W/(m K).", "By the fitted force constants, the lowest optical mode at Γ is 60 cm⁻¹, moving the atoms mostly perpendicular to c, with 70% of its kinetic energy on Si (17% on Si8 and 16% on Si6) and 30% on C; and the lowest mode of the waves that double the cell, at A, is 30 cm⁻¹, moving the atoms mostly perpendicular to c, with 70% of its kinetic energy on Si and 30% on C. Under 40 cm⁻¹ the fit can be off by tens of cm⁻¹, and can hide a weak instability.", "A separate calculation of its harmonic spectrum, by frozen waves, found no imaginary mode at its own wavevectors.", "The remaining notes are on the crystal's structure and ground state.", "One structure of this formula that might lie lower, SiC (a second form in space group R3m, with 98 atoms in its primitive cell), went uncalculated, so the energy above the hull may be too low."]}, "run_times": {"this_property": ["Drawing of randomly displaced supercells: 3 s on 4 vCPUs (AMD EPYC).", "r²SCAN single point, 50 runs: from 9 s (96 atoms, 9 k-points) to 44 s (160 atoms, 15 k-points) on 16 vCPUs (AMD EPYC), summing to 18 min.", "r²SCAN DFPT permittivity and Born charges with their ground state (32 atoms, 64 k-points, further k-points of its own for the field's response): 43 s on 16 vCPUs (AMD EPYC).", "phono3py and FourPhonon, phonon Boltzmann transport with three-phonon scattering and randomly sampled four-phonon processes, after a fit of force constants to given forces (32 atoms, 147 three-phonon q-points): 12 min on 16 vCPUs (AMD EPYC).", "Together these used 8.0 vCPU-hours."]}}